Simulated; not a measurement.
{"formula": "Sr2Cu(SeO3)3", "space_group": "P-1", "property": "electric field gradients and quadrupole couplings", "method": {"name": "r²SCAN", "program": "dft", "known_error": "In our tests on 74 crystals, none a known magnet or with a U, 83 quadrupole couplings lay typically 10% from the measured ones, but small ones can be far off, and in four salts with nearly degenerate d orbitals Fe's Mössbauer splittings were mostly 1.6 to 3 times too large."}, "notes": ["The gradients are for atoms at rest. Vzz is the tensor's principal value of largest size. A coupling is the size of eQVzz/h, for the isotope's tabulated quadrupole moment Q (Stone, IAEA, INDC(NDS)-0833, 2021). A site's number counts its element's sites in the structure's order.", "The gradients are those of the magnetic state, whose order, uneven filling of the orbitals or slight distortion can give a site a gradient or an asymmetry that the structure's symmetry forbids. Where it makes a site's atoms differ, the largest is given. An NQR line leaves out the hyperfine field of that order, which would split it.", "The remaining notes are on the crystal's structure and ground state.", "r²SCAN binds monovalent Cu in oxides too weakly against divalent Cu and the metal, by about 0.1 eV for each Cu atom in our test against measurement. So it makes Cu₂O unstable against CuO and Cu, though the real one is stable.", "r²SCAN can choose the wrong magnetic order, or give one to a crystal that really has none."], "caution": "The crystal's structure or ground state is in some doubt; see the notes after the results.", "values": {"sites": {"Sr1": {"Vzz_1e21_V_per_m2": -5.4, "asymmetry": 0.57, "isotope": "87Sr", "quadrupole_coupling_size_MHz": 39.8, "highest_NQR_line_MHz": 6.46}, "Sr2": {"Vzz_1e21_V_per_m2": -3.63, "asymmetry": 0.61, "isotope": "87Sr", "quadrupole_coupling_size_MHz": 26.8, "highest_NQR_line_MHz": 4.33}, "Cu": {"Vzz_1e21_V_per_m2": -16.1, "asymmetry": 0.05, "Vzz_axis": "at 77° to its shortest bond (to O)", "isotope": "63Cu", "quadrupole_coupling_size_MHz": 85.6, "highest_NQR_line_MHz": 42.8}, "Se1": {"Vzz_1e21_V_per_m2": -35.5, "asymmetry": 0.13}, "Se2": {"Vzz_1e21_V_per_m2": -35.8, "asymmetry": 0.13}, "Se3": {"Vzz_1e21_V_per_m2": -34.8, "asymmetry": 0.15}, "O1": {"Vzz_1e21_V_per_m2": 13.6, "asymmetry": 0.08, "isotope": "17O", "quadrupole_coupling_size_MHz": 8.42, "highest_NQR_line_MHz": 2.52}, "O2": {"Vzz_1e21_V_per_m2": 14.0, "asymmetry": 0.05, "isotope": "17O", "quadrupole_coupling_size_MHz": 8.65, "highest_NQR_line_MHz": 2.59}, "O3": {"Vzz_1e21_V_per_m2": 13.0, "asymmetry": 0.59, "isotope": "17O", "quadrupole_coupling_size_MHz": 8.05, "highest_NQR_line_MHz": 2.28}, "O4": {"Vzz_1e21_V_per_m2": 12.3, "asymmetry": 0.45, "isotope": "17O", "quadrupole_coupling_size_MHz": 7.62, "highest_NQR_line_MHz": 2.21}, "O5": {"Vzz_1e21_V_per_m2": 13.8, "asymmetry": 0.13, "isotope": "17O", "quadrupole_coupling_size_MHz": 8.56, "highest_NQR_line_MHz": 2.56}, "O6": {"Vzz_1e21_V_per_m2": 13.5, "asymmetry": 0.37, "isotope": "17O", "quadrupole_coupling_size_MHz": 8.37, "highest_NQR_line_MHz": 2.45}, "O7": {"Vzz_1e21_V_per_m2": 14.0, "asymmetry": 0.12, "isotope": "17O", "quadrupole_coupling_size_MHz": 8.69, "highest_NQR_line_MHz": 2.6}, "O8": {"Vzz_1e21_V_per_m2": 13.8, "asymmetry": 0.03, "isotope": "17O", "quadrupole_coupling_size_MHz": 8.53, "highest_NQR_line_MHz": 2.56}, "O9": {"Vzz_1e21_V_per_m2": 14.4, "asymmetry": 0.4, "isotope": "17O", "quadrupole_coupling_size_MHz": 8.9, "highest_NQR_line_MHz": 2.59}}}, "structure": {"cell": {"a": 7.206, "b": 7.774, "c": 8.646, "alpha": 102.58, "beta": 105.24, "gamma": 96.37}, "sites": [["Sr", "2i", 0.1223, 0.4858, 0.3066], ["Sr", "2i", 0.2594, 0.911, 0.1088], ["Cu", "2i", 0.4122, 0.6588, 0.7511], ["Se", "2i", 0.1328, 0.9183, 0.7031], ["Se", "2i", 0.2741, 0.3677, 0.912], ["Se", "2i", 0.3982, 0.2024, 0.5305], ["O", "2i", 0.0164, 0.1303, 0.183], ["O", "2i", 0.0309, 0.2945, 0.8529], ["O", "2i", 0.1598, 0.7025, 0.6157], ["O", "2i", 0.2717, 0.591, 0.9067], ["O", "2i", 0.3152, 0.399, 0.5597], ["O", "2i", 0.3331, 0.3794, 0.1194], ["O", "2i", 0.3469, 0.9937, 0.8559], ["O", "2i", 0.3764, 0.7525, 0.3337], ["O", "2i", 0.4422, 0.1847, 0.3431]], "relaxed_in": "r²SCAN", "starting_structure": "a calculated one from the Materials Project"}, "ground_state": {"method": "r²SCAN", "program": "dft", "energy_above_hull_meV_per_atom": 3, "magnetic_order": "antiferromagnetic"}, "notes_on_the_results": {"notes": ["By Löwdin's projections, Cu's d orbitals hold 9.28 electrons, and dxy + dx²−y² − (dxz + dyz)/2 − dz² is −0.62, with z along the axis of Vzz. These counts move charge from anions to cations, so they compare only between sites with like neighbours, and to about 0.03 electron. A positive imbalance makes Vzz more positive, but uneven p orbitals, which aren't counted, often outweigh it.", "The remaining notes are on the crystal's structure and ground state.", "Without a U, the gap in r²SCAN of a compound with moments on an open d shell can be several times too narrow."]}, "run_times": {"this_property": ["r²SCAN single point with electric field gradients (60 atoms, 60 k-points, spin-polarised): 2.1 min on 16 vCPUs (AMD EPYC).", "r²SCAN single point (60 atoms, 60 k-points, spin-polarised): 2.8 min on 16 vCPUs (AMD EPYC).", "Together these used 79 vCPU-minutes."]}}